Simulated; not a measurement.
{"formula": "Sr8Rh3IrO16", "space_group": "I-4", "property": "relaxed structure and formation energy", "method": {"name": "r²SCAN", "program": "The DFT code, and the DFT code for spin–orbit coupling, in r²SCAN's locally collinear form", "known_error": "On oxides and halides in our tests, it missed measured formation enthalpies by 0.07 eV per atom and volumes by 1% on average. Its competing phases and elements may have used any of our builds. Put on one zero, their energies agreed within 0.13 meV per atom in nine of ten, but about one magnetic run in fifty ended in another state."}, "notes": ["A learned potential took the relaxation's first steps, and DFT finished it. No distortion of lower symmetry was looked for, except any that an order of spins or orbitals brings, so the crystal may be unstable against one.", "The values with spin–orbit coupling rest on a further run, with no atom moved and the spins started along c. All the others leave it out.", "The hull is built from a list of measured and predicted phases of these elements, in the same method. Most of those were relaxed by a learned potential and then loosely by DFT, which in a few left the potential's cell as it was.", "In our tests the cohesive energies of 22 transition metals missed by 0.4 eV per atom on average, and a compound carries its elements' errors in proportion.", "The states at the Fermi level are averaged over about 0.1 eV.", "A label such as Sr1 counts that element's sites, in the structure's order.", "The formation energy is relative to fcc Sr (ferromagnetic in r²SCAN, unlike the real metal; the moments lower that metal by about 8 meV per Sr atom), fcc Rh, fcc Ir and O₂ molecules.", "Our list of phases has no other structure of this formula, so none was compared.", "Without a U, r²SCAN can turn an insulating oxide or halide with moments into a metal.", "The magnetic orders were compared without spin–orbit coupling, which is strong on Rh and Ir, and can change which is lowest.", "r²SCAN can give a metal moments that are too large, or that the real one lacks, and can choose the wrong order."], "caution": "Some of these results are doubtful; see the notes after them.", "values": {"formation_energy_eV_per_atom": -2.218, "energy_above_hull_meV_per_atom": 0, "cohesive_energy_eV_per_atom": 5.19, "band_gap_eV": 0.0, "states_at_fermi_level_per_eV_per_atom": 0.33, "unenhanced_sommerfeld_coefficient_mJ_per_K2_per_mol_of_atoms": 0.79, "density_g_per_cm3": 6.28, "volume_Å3_per_atom": 13.77, "magnetic_order": "ferromagnetic", "kind_of_order_is_decided_in_this_method": false, "net_moment_μB_per_formula_unit": 4.0, "formation_energy_with_spin_orbit_eV_per_atom": -2.226, "band_gap_with_spin_orbit_eV": 0.0, "states_at_fermi_level_with_spin_orbit_per_eV_per_atom": 0.28, "dimensions_of_bonding": 3, "is_polar": false, "nearest_neighbours_Å": {"Ir–O": 1.96, "Rh–O": 1.97, "Sr–O": 2.44}, "neighbours": {"Sr1, Sr2 and Sr3": "7 O at 2.45 to 2.73 Å [2 more O at 2.99 to 3.06 Å]", "Sr4": "9 O at 2.44 to 2.98 Å", "Rh1, Rh2 and Rh3": "6 O at 1.97 to 2.08 Å [RhO₆ octahedron]", "Ir": "6 O (4 at 1.96 and 2 at 2.02 Å) [IrO₆ octahedron]", "O1, O2 and O3": "1 Rh at 2.07 to 2.08 Å and 5 Sr at 2.45 to 2.74 Å", "O4": "1 Ir at 2.02 Å and 5 Sr (1 at 2.56 and 4 at 2.73 Å)", "O5": "1 Ir at 1.96 Å, 1 Rh at 2.00 Å (Ir–O–Rh 155°) and 2 Sr at 2.46 Å", "O6": "2 Rh at 1.97 Å (158° apart) and 4 Sr (2 at 2.44 to 2.45 and 2 at 2.98 to 2.99 Å)"}, "shortest_distances_of_other_pairs_Å": {"Sr–Rh": 3.31, "Sr–Ir": 3.35, "Sr–Sr": 3.78, "Rh–Rh": 3.86, "Rh–Ir": 3.86}, "lowest_mixture_of_other_formulas": [{"formula": "Sr6Rh5O15", "space_group": "R32", "share_of_atoms": 0.495, "formation_energy_eV_per_atom": -1.992, "structure_is_from": "the Materials Project"}, {"formula": "Sr3IrO6", "space_group": "P1", "share_of_atoms": 0.191, "formation_energy_eV_per_atom": -2.306, "structure_is_by_analogy": true}, {"formula": "Sr4IrO6", "space_group": "R-3c", "share_of_atoms": 0.183, "formation_energy_eV_per_atom": -2.502, "structure_is_from": "the Materials Project"}, {"formula": "Sr4RhO6", "space_group": "R-3c", "share_of_atoms": 0.131, "formation_energy_eV_per_atom": -2.512, "structure_is_from": "the Materials Project"}], "energy_above_that_mixture_meV_per_atom": -5}, "structure": {"cell": {"a": 5.459, "c": 25.865}, "sites": [["Sr", "4e", 0, 0, 0.1746], ["Sr", "4e", 0, 0, 0.3254], ["Sr", "4f", 0, 0.5, 0.0735], ["Sr", "4f", 0, 0.5, 0.5727], ["Rh", "2a", 0, 0, 0], ["Rh", "2b", 0, 0, 0.5], ["Rh", "2c", 0, 0.5, 0.25], ["Ir", "2d", 0, 0.5, 0.75], ["O", "4e", 0, 0, 0.0799], ["O", "4e", 0, 0, 0.4201], ["O", "4f", 0, 0.5, 0.1695], ["O", "4f", 0, 0.5, 0.6718], ["O", "8g", 0.1926, 0.1981, 0.75], ["O", "8g", 0.201, 0.299, 0]], "relaxed_in": "r²SCAN", "before_relaxation": {"source": "a guess, made by putting other elements into another crystal's structure, and relaxing or resizing it with learned potentials", "space_group": "I-4", "cell": {"a": 5.445, "c": 25.938}, "sites": [["Sr", "4e", 0, 0, 0.1746], ["Sr", "4e", 0, 0, 0.3254], ["Sr", "4f", 0, 0.5, 0.0737], ["Sr", "4f", 0, 0.5, 0.5732], ["Rh", "2a", 0, 0, 0], ["Rh", "2b", 0, 0, 0.5], ["Rh", "2c", 0, 0.5, 0.25], ["Ir", "2d", 0, 0.5, 0.75], ["O", "4e", 0, 0, 0.0799], ["O", "4e", 0, 0, 0.4201], ["O", "4f", 0, 0.5, 0.1699], ["O", "4f", 0, 0.5, 0.6713], ["O", "8g", 0.1945, 0.1984, 0.75], ["O", "8g", 0.2001, 0.2999, 0]]}}, "notes_on_the_results": {"notes": ["Through their 7 O, Sr1 and Sr2 each share edges with 9 Sr, 2 Rh and 2 Ir, and corners with 4 Sr and 1 Rh. Through its 7 O, Sr3 shares faces with 2 Sr, edges with 7 Sr and 4 Rh, and corners with 4 Sr and 1 Rh. Through its 9 O, Sr4 shares faces with 2 Sr and 4 Rh, edges with 7 Sr, and corners with 8 Sr and 1 Ir. Through their 6 O, Rh1 and Rh2 each share faces with 4 Sr, edges with 4 Sr, and corners with 2 Sr and 4 Rh (Rh–O–Rh 158°). Through its 6 O, Rh3 shares edges with 8 Sr, and corners with 2 Sr and 4 Ir. Through its 6 O, Ir shares edges with 8 Sr, and corners with 2 Sr and 4 Rh.", "The relaxed crystal is itself among the listed phases, one built by analogy with a form of Sr₈Rh₃RuO₁₆.", "The magnetic order is undecided, since the lowest states are too close to rank with confidence.", "The Rh and Ir ions lie on a symmetry axis and, by a rough count from the net moment, may have their d level partly filled. Uniform strains that split it led to no clearly lower state, but no run started from a Jahn–Teller distortion that alternates from ion to ion. So r²SCAN could have missed a gap that needs such a distortion, or an order of the orbitals or charges.", "Spin–orbit coupling takes its largest spin moment from 0.73 to 0.45 μB.", "The run with the coupling was started afresh, and also from larger moments. The starts ended within 0.1 meV per atom of each other, and the first is given.", "With spin–orbit coupling, Ir's spin density can point many ways within each atom, and r²SCAN has no unique form for that. The run with it takes the locally collinear form, which follows the spin's direction at each point. The gap and Ir's spin can depend strongly on that choice, and on the code. The projected form, which is the DFT code's default and takes only the spin along one axis, tends to give narrower gaps, and the multicollinear form wider ones. None is known to be the most accurate. We haven't tested this form's energies or densities of states against another code."]}, "run_times": {"relaxation_and_ground_state": ["The learned potential PET-MAD, first guess at the structure, which DFT may not use (28 atoms): 10 s on 4 vCPUs (AMD EPYC).", "r²SCAN single point, 2 runs (28 atoms): 26 s (72 k-points, light settings) and 36 s (25 k-points, spin-polarised) on 4 vCPUs (AMD EPYC).", "r²SCAN single point, 27 runs (spin-polarised): from 16 s (28 atoms, 72 k-points, light settings) to 9.3 min (56 atoms, 196 k-points) on 16 vCPUs (AMD EPYC), summing to 29 min.", "r²SCAN relaxation, 2 runs (spin-polarised): 69 s (28 atoms, 100 k-points, 7 steps) and 6.2 min (56 atoms, 63 k-points, 12 steps) on 16 vCPUs (AMD EPYC).", "r²SCAN single point, 4 runs (28 atoms, spin-polarised, light settings): from 43 s (72 k-points) to 1.8 min (64 k-points) on 16 vCPUs (AMD EPYC), summing to 4.6 min.", "r²SCAN single point with band energies, 2 runs (28 atoms, 392 k-points, spin-polarised): 86 s (bands at 3 k-points) and 2.8 min (bands at 94 k-points) on 16 vCPUs (AMD EPYC).", "r²SCAN single point (28 atoms, 64 k-points, with the density of states on a finer mesh, spin-polarised): 3.2 min on 16 vCPUs (Intel Xeon).", "r²SCAN+SOC single point, 2 runs (28 atoms, 64 k-points, with the density of states on a finer mesh): 6.4 to 12 min each on 16 vCPUs (Intel Xeon).", "Together these used 18 vCPU-hours."]}}